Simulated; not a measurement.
{"formula": "CoV2S6", "space_group": "C2/m", "property": "lattice thermal conductivity", "of": {"temperature_K": 300}, "method": {"name": "the phonons' Boltzmann equation with three-phonon, four-phonon and isotope scattering but none by electrons or spins, and wave-like tunnelling between branches, on forces from r²SCAN+rVV10", "program": "The DFT code, phono3py 4.13 and FourPhonon 1.3, with our own scripts for the force constants", "known_error": "In our test on six metals, against the lattice's part in published calculations that have the electrons' scattering, three came within 15% and three were about 2 to 4 times too high, and four carbides and nitrides that we checked for their high values were 4 to 9 times too high."}, "notes": ["The conductivity is a mean over directions, for the perfect lattice as it is at 0 K, whether or not that survives to this temperature.", "The force constants were fitted to the forces in 78 randomly displaced supercells, without the long-range forces of Born charges, which need a gap.", "Across weak bonds the value is the least sure: in three layered crystals, other random supercells moved it by 11 to 24%, and the ratio of the best direction to the worst by up to 37%.", "The forces are those of the antiferromagnetic state that was calculated, at 0 K. Heat that the spins carry is left out, and so is their scattering of phonons. That scattering would lower the lattice's part, above all where the spins are disordered.", "The strongest bonds set the cubic forces' share, which says little of a loosely held atom.", "The carriers' medians are weighted by the heat that each mode carries, and that of the free path needn't be the product of the other two. These medians follow whichever modes still carry the heat, so more scattering can raise them.", "The carriers' speed along a direction is only its part that way, and the figures that name no direction are of the mean.", "Branches are counted from the lowest at each wavevector.", "The phonons' mesh has 950 wavevectors, and a listed mode's share of the heat is that of all its equivalent wavevectors together. The modes nearest Γ also stand for the longer waves that the mesh misses, so their shares, and those of the lowest frequencies, depend on the mesh.", "Tunnelling between branches is in the conductivity, and is left out of the shares of the heat and of the medians.", "The grains' walls are taken to scatter every phonon. The values by axis within one grain include tunnelling.", "The crystal is taken as perfectly ordered, and any mixing of its elements on one kind of site, as in a solid solution, would usually lower the conductivity, and greatly if their masses differ widely.", "An element's sites are numbered in the order in which the structure lists them.", "The heat capacity and the diffusivity too are the vibrations' alone.", "The supercells' electrons are smeared by 0.2 eV, which weakens any anomaly that comes from the Fermi surface.", "Wavevectors q are in the reciprocal axes of the conventional cell.", "The remaining notes are on the crystal's structure and ground state.", "Without a U, r²SCAN+rVV10 can turn an insulating sulfide or selenide with moments into a metal, as r²SCAN did GaV₄S₈ in our tests, though most such metals had no gap in HSE06 either.", "r²SCAN+rVV10 can give a metal moments that are too large, or that the real one lacks, and can choose the wrong order."], "caution": "The crystal's structure or ground state is in some doubt; see the notes after the results.", "values": {"conductivity_W_per_m_K": 19, "conductivity_by_axis_W_per_m_K": {"a": 3.5, "b": 28, "c": 16}, "principal_conductivities_W_per_m_K": [2.9, 24, 28], "isotopically_pure_conductivity_W_per_m_K": 19, "conductivity_in_100_nm_grains_W_per_m_K": 10, "conductivity_by_axis_within_one_100_nm_grain_W_per_m_K": {"a": 1.6, "b": 18, "c": 7.5}, "frequency_below_which_heat_is_carried_in_100_nm_grains_cm-1": {"50%": 95, "90%": 224}, "percent_of_heat_by_the_lowest_three_branches_in_100_nm_grains": 54, "lattice_thermal_diffusivity_mm2_per_s": 8.9, "isochoric_heat_capacity_MJ_per_m3_K": 2.09, "heat_carriers": {"median_free_path_nm": 66, "median_speed_km_per_s": 3.3, "median_lifetime_ps": 17, "percent_of_heat_capacity_that_carries_half_the_heat": 2.0}, "heat_carriers_along_the_best_direction": {"median_speed_km_per_s": 2.7, "median_lifetime_ps": 12, "percent_of_heat_capacity_that_carries_half_the_heat": 2.4}, "heat_carriers_along_the_worst_direction": {"median_speed_km_per_s": 1.4, "median_lifetime_ps": 53, "percent_of_heat_capacity_that_carries_half_the_heat": 0.2}, "frequency_below_which_heat_is_carried_cm-1": {"50%": 71, "90%": 191}, "percent_of_heat_by_frequency_cm-1": {"0 to 50": 32, "50 to 75": 21, "75 to 100": 16, "100 to 125": 9, "125 to 150": 5, "150 to 175": 5, "175 to 200": 4, "200 to 225": 3, "225 to 250": 2, "over 250": 3}, "percent_of_heat_by_branch": {"1": 19, "2": 20, "3": 31, "4": 7, "5": 7, "6": 5, "7 to 27": 11}, "modes_that_carry_the_most_heat": [{"branch": 3, "at": "q = (1/5, 0, 0)", "equivalent_wavevectors": 2, "frequency_cm-1": 28, "speed_km_per_s": 5.8, "lifetime_ps": 180, "percent_of_heat": 3.4}, {"branch": 3, "at": "q = (1/5, 0, −1/5)", "equivalent_wavevectors": 2, "frequency_cm-1": 31, "speed_km_per_s": 5.9, "lifetime_ps": 140, "percent_of_heat": 3.1}, {"branch": 3, "at": "q = (0, 0, 1/5)", "equivalent_wavevectors": 2, "frequency_cm-1": 52, "speed_km_per_s": 6.6, "lifetime_ps": 77, "percent_of_heat": 2.1}, {"branch": 3, "at": "q = (0, 1/19, 0)", "equivalent_wavevectors": 2, "frequency_cm-1": 37, "speed_km_per_s": 6.5, "lifetime_ps": 74, "percent_of_heat": 1.6}, {"branch": 2, "at": "q = (1/5, 1/19, 0)", "equivalent_wavevectors": 4, "frequency_cm-1": 30, "speed_km_per_s": 4.2, "lifetime_ps": 90, "percent_of_heat": 1.5}, {"branch": 2, "at": "q = (1/5, 1/19, −1/5)", "equivalent_wavevectors": 4, "frequency_cm-1": 32, "speed_km_per_s": 4.3, "lifetime_ps": 75, "percent_of_heat": 1.4}, {"branch": 3, "at": "q = (1/5, 1/19, 0)", "equivalent_wavevectors": 4, "frequency_cm-1": 41, "speed_km_per_s": 5.9, "lifetime_ps": 43, "percent_of_heat": 1.4}, {"branch": 3, "at": "q = (1/5, 1/19, −1/5)", "equivalent_wavevectors": 4, "frequency_cm-1": 44, "speed_km_per_s": 5.7, "lifetime_ps": 42, "percent_of_heat": 1.4}], "heat_capacity_weighted_anharmonic_linewidth_percent_of_frequency": 0.79, "cubic_forces_at_classical_thermal_displacements_percent_of_harmonic": 15, "four_phonon_percent_of_heat_carrying_phonons_scattering": 4, "tunnelling_percent_of_conductivity": 1}, "structure": {"cell": {"a": 11.784, "b": 3.083, "c": 9.565, "beta": 117.33}, "sites": [["Co", "2a", 0, 0, 0], ["V", "4i", 0.3231, 0, 0.7098], ["S", "4i", 0.0073, 0, 0.2326], ["S", "4i", 0.2077, 0, 0.1244], ["S", "4i", 0.3344, 0, 0.4588]], "relaxed_in": "r²SCAN+rVV10", "starting_structure": "a calculated one from the Alexandria database"}, "ground_state": {"method": "r²SCAN+rVV10", "program": "dft", "energy_above_hull_meV_per_atom": 144, "magnetic_order": "antiferromagnetic", "kind_of_order_is_decided_in_this_method": false}, "notes_on_the_results": {"notes": ["The direction of the lowest principal value lies 10° from a.", "In r²SCAN+rVV10 the crystal has no gap, or one of under 0.1 eV. Heat that electrons carry, which is most of a good metal's, is left out, and so is their scattering of phonons. In our test, InAs, InSb and black phosphorus, whose calculated gaps are under 0.1 eV, came within 13% of their measured conductivities. Cu, TiC and θ-TaN came within 15% of the lattice's part in published calculations that have that scattering, but W was 4 times as high. Al was about 2 to 3.5 times as high as published even without it. TiN, HfN, TaC and NbC, which were checked for their high values, were 4 to 9 times as high as published lattice parts.", "The conductivity would be 5% higher without four-phonon scattering, and 3% lower in the relaxation-time approximation.", "Our own correction for the longest sound waves, which phono3py's mesh samples poorly, gives 10% of the conductivity.", "By the fitted force constants, the lowest optical mode at Γ is 108 cm⁻¹, moving the atoms mostly along b, with 59% of its kinetic energy on S (39% on S2 and 17% on S1) and 41% on V; and the lowest mode of the waves that double the cell, at q = (1, 0, 1/2), is 35 cm⁻¹, moving the atoms mostly along b, with 54% of its kinetic energy on S (19% on S3 and 19% on S1), 29% on V and 17% on Co. Under 40 cm⁻¹ the fit can be off by tens of cm⁻¹, and can hide a weak instability. A mode can be low because its atoms are heavy, so these shares needn't show which atom is held most loosely.", "A separate calculation of its harmonic spectrum, by frozen waves, found no imaginary mode at its own wavevectors.", "The remaining notes are on the crystal's structure and ground state.", "The magnetic order is undecided, since the lowest states are too close to rank with confidence."]}, "run_times": {"this_property": ["Drawing of randomly displaced supercells: 2 s on 4 vCPUs (Intel Xeon).", "r²SCAN+rVV10 single point, 82 runs (spin-polarised): from 33 s (72 atoms, 12 k-points) to 6.1 min (90 atoms, 3×3×3 k-mesh) on 16 vCPUs, summing to 2.9 h.", "phono3py and FourPhonon, phonon Boltzmann transport with three-phonon scattering and randomly sampled four-phonon processes, after a fit of force constants to given forces (9 atoms, 950 three-phonon q-points): 4.5 min on 16 vCPUs (Intel Xeon).", "Together these used 47 vCPU-hours."]}}